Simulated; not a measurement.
{"formula": "BaCaZnP2", "space_group": "Cmc2_1", "property": "point defect", "of": {"defect": "La on Ca's site"}, "method": {"name": "r²SCAN+rVV10 supercell at one k-point, searched from several starting structures in PBEsol, corrected for its size, and set against HSE06's band edges", "program": "VASP 6.6.1, with our DFT code for the band edges and the permittivity, and pydefect 0.10.1 for the correction"}, "notes": ["Charges from +1 to −1 were calculated, in a supercell of 50 atoms whose images lie 10.9 Å apart. There, at one mean-value k-point, away from Γ, VASP relaxed ten defect structures with PBEsol, and then, with r²SCAN+rVV10, the best at each charge that the defect held. A relaxation stops, often at its first step in the second functional, once it is predicted to gain under 4 meV more in the first or 8 meV in the second, and that gain is counted. One that runs out of steps may have up to 50 meV left. The size correction (after Kumagai and Oba) uses a static permittivity of 15.6 to 18.4 by axis.", "Only the nearest neighbours are listed, so longer bonds may be left out."], "caution": "Some of these results are doubtful; see the notes after them.", "values": {"host_band_gap_eV": 1.19, "stable_charges": [1, 0], "transition_levels": [{"charges": "+1/0", "above_valence_band_eV": 1.18, "below_conduction_band_eV": 0.02, "kind": "shallow donor"}], "formation_energy_with_fermi_level_at_valence_band_top_eV": {"+1": -0.44, "0": 0.74}, "formation_energy_with_fermi_level_in_mid_gap_eV": 0.16, "growth_for_these_energies": {"favours_the_defect": "most", "chemical_potentials_from_elements_at_0_K_eV": {"La": -2.35, "Ca": -1.71}, "in_equilibrium_with": ["solid Ba₂ZnP₂ (structure by analogy)", "solid BaZn₁₃ from the Materials Project", "solid LaP from the Materials Project", "solid BaZn₂P₂ (structure by analogy)"]}}, "structure": {"cell": {"a": 4.205, "b": 16.826, "c": 6.932}, "sites": [["Ba", "4a", 0, 0.2021, 0], ["Ca", "4a", 0, 0.0251, 0.2988], ["Zn", "4a", 0, 0.4114, 0.1404], ["P", "4a", 0, 0.1563, 0.5543], ["P", "4a", 0, 0.446, 0.5078]], "relaxed_in": "r²SCAN+rVV10", "starting_structure": "a calculated one from the Open Quantum Materials Database"}, "ground_state": {"method": "r²SCAN+rVV10", "program": "our DFT code", "energy_above_hull_meV_per_atom": 0, "magnetic_order": "none"}, "notes_on_the_results": {"notes": ["Aligned by the mean electrostatic potential, HSE06's valence-band top lies 0.23 eV below r²SCAN+rVV10's, and its conduction-band bottom 0.15 eV above r²SCAN+rVV10's, whose gap is 0.82 eV with the supercell's settings. Unless it is said below, a deep level stays put while those edges move, so its depth changes by that edge's shift.", "The level (+1/0) is shallow: no deeper state of its electron was found by a search that began in PBEsol, and a hydrogen-like model with a calculated band mass of 0.34 free-electron masses binds it by roughly 0.016 eV.", "At a charge of +1, it has 5 P at 2.84 to 2.97 Å and 4 Zn at 3.12 to 3.40 Å, where Ca had 5 P at 2.83 to 2.95 Å and 4 Zn at 3.05 to 3.34 Å.", "Where La has a partly filled d or f shell, its levels are less sure, since r²SCAN misplaces such a shell. At a charge of −1 the extra electrons spread widely from each of the search's usual starting structures that settled in PBEsol, whose conduction band lies too low. So four distorted starting structures were relaxed again at a k-point where that band lies 0.26 eV higher. None gave a settled structure with those electrons localised in the gap. A DX centre isn't ruled out.", "With the Fermi level less than 0.44 eV above the valence-band top its energy is below zero, so it would form until it had pushed the Fermi level back.", "The remaining notes are on the crystal's structure and ground state.", "At its size, the gap in r²SCAN+rVV10 is typically 20 to 40% too narrow, by our tests, and can be under half the real one."], "on_the_method": {"known_error": "Twenty donors' levels were 0.15 eV from measured ones on average, but the seven deeper than 0.1 eV were 0.4 off and the worst 1.4; formation energies were 0.5 eV off for Schottky and Frenkel pairs, nearly all in halides, and a like calculation of neutral oxygen vacancies was 0.8 eV off."}}, "run_times": {"this_property": ["Our DFT code, r²SCAN single point, 2 runs (10 atoms): 11 s (48 k-points) and 21 s (162 k-points) on 4 vCPUs (AMD EPYC).", "Our DFT code, r²SCAN single point with band energies (10 atoms, 135 k-points, bands at 99 k-points): 15 s on 16 vCPUs (AMD EPYC).", "Our DFT code, r²SCAN single point with band energies (10 atoms, 135 k-points, bands at 8 k-points): 18 s on 4 vCPUs (AMD EPYC).", "Our DFT code, HSE06 single point (10 atoms, 80 k-points): 99 s on 16 vCPUs (AMD EPYC).", "Our DFT code, r²SCAN single point with band energies (10 atoms, 135 k-points, bands at 4 k-points): 17 s on 4 vCPUs (AMD EPYC).", "Our DFT code, r²SCAN DFPT Γ-point phonons, permittivity and Born charges with their ground state (10 atoms, 135 k-points, further k-points of its own for the field's response): 72 s on 16 vCPUs (AMD EPYC).", "pydefect, finite-size charge corrections, 9 runs: 1 to 3 s each on 4 vCPUs, summing to 19 s.", "Its runs, timed or not, include those on the perfect crystal, and any on an element, but not those behind its hull of competing phases."]}}